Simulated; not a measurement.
{"formula": "RbMnNpBr6", "space_group": "P-31c", "property": "electric field gradients and quadrupole couplings", "method": {"name": "r²SCAN+U (U = 1.7 eV on Mn and 1 eV on Np)", "program": "dft", "known_error": "In our tests on 74 crystals, none a known magnet or with a U, 83 quadrupole couplings lay typically 10% from the measured ones, but small ones can be far off, and in four salts with nearly degenerate d orbitals Fe's Mössbauer splittings were mostly 1.6 to 3 times too large."}, "notes": ["The gradients are for atoms at rest. Vzz is the tensor's principal value of largest size. A coupling is the size of eQVzz/h, for the isotope's tabulated quadrupole moment Q (Stone, IAEA, INDC(NDS)-0833, 2021).", "Spin–orbit coupling is left out, which can move the gradients at and beside Np. In our tests it moved some heavy elements' by next to nothing, and Bi's in Bi₂Se₃ by over half.", "The gradients are those of the magnetic state, whose order, uneven filling of the orbitals or slight distortion can give a site a gradient or an asymmetry that the structure's symmetry forbids. Where it makes a site's atoms differ, the largest is given. An NQR line leaves out the hyperfine field of that order, which would split it.", "The remaining notes are on the crystal's structure and ground state.", "The ground state's moments on neptunium are the spins alone, without the orbital moments that spin–orbit coupling brings. The real moments on neptunium, and their order, may be quite different, or they may vanish.", "In our tests on five chlorides and bromides, the gap in r²SCAN with a U was up to 1.5 eV too narrow.", "With spin–orbit coupling a gap in r²SCAN+U is usually too narrow, so it needn't be nearer the real one than the gap without.", "r²SCAN+U can choose the wrong magnetic order, or give one to a crystal that really has none."], "caution": "The crystal's structure or ground state is in some doubt; see the notes after the results.", "values": {"sites": {"Rb": {"Vzz_1e21_V_per_m2": -1.26, "asymmetry": 0.0, "isotope": "87Rb", "quadrupole_coupling_size_MHz": 4.08, "highest_NQR_line_MHz": 2.04}, "Mn": {"Vzz_1e21_V_per_m2": -0.28, "asymmetry": 0.0, "isotope": "55Mn", "quadrupole_coupling_size_MHz": 2.27, "highest_NQR_line_MHz": 0.68}, "Np": {"Vzz_1e21_V_per_m2": null}, "Br": {"Vzz_1e21_V_per_m2": -10.2, "asymmetry": 0.59, "Vzz_axis": "at 89° to its shortest bond (to Mn)", "isotope": "79Br", "quadrupole_coupling_size_MHz": 76.0, "highest_NQR_line_MHz": 40.2}}}, "structure": {"cell": {"a": 7.325, "c": 14.896}, "sites": [["Rb", "2b", 0, 0, 0], ["Mn", "2c", "1/3", "2/3", 0.25], ["Np", "2d", "2/3", "1/3", 0.25], ["Br", "12i", 0.0209, 0.3793, 0.1433]], "relaxed_in": "r²SCAN+U (U = 1.7 eV on Mn and 1 eV on Np)", "starting_structure": "a calculated one from the Alexandria database"}, "ground_state": {"method": "r²SCAN+U", "program": "dft", "energy_above_hull_meV_per_atom": 37, "magnetic_order": "antiferromagnetic", "kind_of_order_is_decided_in_this_method": false}, "notes_on_the_results": {"notes": ["In 10²¹ V/m², Vzz comes out as +10.3 (asymmetry 0.00) at Np. That isn't given as a value, since the f shell may be partly filled, and this calculation can't be relied on for which of its orbitals are filled.", "By Löwdin's projections, Br's p orbital along the axis of Vzz holds 1.90 electrons, and the two across it 1.81 each on average. These counts move charge from anions to cations, so they compare only between sites with like neighbours, and to about 0.03 electron. In our tests an imbalance of under 0.2 electron followed the gradient poorly.", "The remaining notes are on the crystal's structure and ground state.", "The magnetic order is undecided, since the lowest states are too close to rank with confidence.", "The electrons with a U may settle in several states, and this is the lowest that a search found in this cell."]}, "run_times": {"this_property": ["r²SCAN+U single point with electric field gradients (18 atoms, 75 k-points, spin-polarised): 32 s on 16 vCPUs (AMD EPYC).", "r²SCAN+U single point (18 atoms, 75 k-points, spin-polarised): 32 s on 16 vCPUs (AMD EPYC).", "Together these used 17 vCPU-minutes."]}}